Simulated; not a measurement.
{"formula": "SrYCuTeSe2", "space_group": "Cmcm", "property": "electric field gradients and quadrupole couplings", "method": {"name": "r²SCAN+rVV10", "program": "dft", "known_error": "In our tests on 74 crystals, 83 quadrupole couplings of various elements lay typically 10% from the measured ones, and within 25% four times in five, though small ones can be far off."}, "notes": ["The gradients are for atoms at rest. Vzz is the tensor's principal value of largest size. A coupling is the size of eQVzz/h, for the isotope's tabulated quadrupole moment Q (Stone, IAEA, INDC(NDS)-0833, 2021).", "Spin–orbit coupling is left out, which can move the gradients at and beside Te. In our tests it moved some heavy elements' by next to nothing, and Bi's in Bi₂Se₃ by over half.", "The remaining notes are on the crystal's structure and ground state.", "r²SCAN+rVV10 puts Cu's and Ag's filled d levels too high, so such a compound's gap is typically 0.6 to 1.1 eV too narrow, and can close."], "structure": {"cell": {"a": 4.127, "b": 13.916, "c": 11.101}, "sites": [["Sr", "4c", 0, 0.2251, 0.25], ["Y", "4a", 0, 0, 0], ["Cu", "4c", 0, 0.5261, 0.25], ["Te", "4c", 0, 0.9097, 0.25], ["Se", "8f", 0, 0.3689, 0.5724]], "relaxed_in": "r²SCAN+rVV10", "starting_structure": "a calculated one from the Open Quantum Materials Database"}, "values": {"sites": {"Sr": {"Vzz_1e21_V_per_m2": -3.05, "asymmetry": 0.42, "isotope": "87Sr", "quadrupole_coupling_size_MHz": 22.5, "highest_NQR_line_MHz": 3.7}, "Y": {"Vzz_1e21_V_per_m2": 1.84, "asymmetry": 0.68}, "Cu": {"Vzz_1e21_V_per_m2": 1.6, "asymmetry": 0.36, "Vzz_axis": "along a", "isotope": "63Cu", "quadrupole_coupling_size_MHz": 8.49, "highest_NQR_line_MHz": 4.33}, "Te": {"Vzz_1e21_V_per_m2": -9.57, "asymmetry": 0.11}, "Se": {"Vzz_1e21_V_per_m2": 9.0, "asymmetry": 0.25}}}, "ground_state": {"method": "r²SCAN+rVV10", "program": "dft", "energy_above_hull_meV_per_atom": 31, "magnetic_order": "none"}, "notes_on_the_results": {"notes": ["By Löwdin's projections, Cu's d orbitals hold 9.81 electrons, and dxy + dx²−y² − (dxz + dyz)/2 − dz² is −0.01, with z along the axis of Vzz. These counts move charge from anions to cations, so they compare only between sites with like neighbours, and to about 0.03 electron. A positive imbalance makes Vzz more positive, but uneven p orbitals, which aren't counted, often outweigh it."]}, "run_times": {"this_property": ["r²SCAN+rVV10 single point with electric field gradients (12 atoms, 144 k-points): 34 s on 4 vCPUs (AMD EPYC).", "r²SCAN+rVV10 single point (12 atoms, 144 k-points): 40 s on 4 vCPUs (AMD EPYC).", "Together these used 4.9 vCPU-minutes."]}}